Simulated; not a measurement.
{"conductor": "Cu (fcc)", "boundary": "Σ11 (113)[1-10] symmetric tilt boundary", "disorientation_deg": 50.5, "guest": "Zn", "series": ["The resistance that guests add to the Σ11 (113)[1-10] symmetric tilt boundary of Cu (fcc)", "The resistance that Zn adds to conductors' grain boundaries"], "method": "Landauer transmission at zero bias between two semi-infinite perfect crystals, from plane-wave PAW DFT in our DFT code, in r²SCAN, PBEsol and LAK (the meta-GGA of Lebeda, Aschebrock and Kümmel), all on one structure. The junction's potential comes from a slab of 90 atoms, with about 15 Å or more of each crystal, k-points that span 38 Å or more, a Gaussian smearing of 0.1 eV and no search for lower electronic states. Each crystal's potential comes from a bulk run of its own. The plane waves fade out smoothly around 450 eV in r²SCAN, 360 eV in PBEsol and 570 eV in LAK. The conductance per area, G, is averaged over the electrons' energies at 300 K, with the atoms at rest, and is summed over 2,572 inequivalent k-points in r²SCAN, which the program refined. With G₁ and G₂ the perfect crystals' ballistic conductances, the specific resistance is 1/G − (1/G₁ + 1/G₂)/2, a formula that takes the arriving electrons' directions to be randomised. 1 fΩ m² is 10⁻¹⁵ Ω m². Those sizes and methods are of the cell with 4.72 guests per nm². The clean boundary has the same cutoffs, in its own repeat.", "structure_found_by": "The clean boundary is flat, ordered and at 0 K. 2,376 trials on interatomic potentials, ranked by the learned potential PET-MAD, proposed its forms. r²SCAN relaxed the best in a periodic bicrystal, whose boundaries are about 12 Å apart, and this is the lowest that ended soundly, or the simplest that ties with it. It was then set between two perfect crystals at r²SCAN's lattice, which were held at the offset of that bicrystal's grains, and r²SCAN relaxed the 18 Å between them again, in a slab with about 7 Å or more of each. At 1.18 guests per nm², a learned potential proposed the guest's sites, r²SCAN relaxed 4 of them, and the lowest sound one was taken. Each denser cell starts from that site in a smaller repeat, with no new search, so it needn't be the lowest form at its coverage, and whether it would form wasn't calculated. Every cell was relaxed as a bicrystal with guests at one of its two boundaries, whose grains could part and slide, and then between perfect crystals as the clean one was. The guests are an ordered array, and not a random one. The dilute guest had no moment over 0.1 μB, so no cell has spin.", "tests": "On 15 ordered grain boundaries in 11 conductors, 25 Å of each crystal in the slab changed the resistance by at most 0.5%. Relaxing a region about 10 Å thicker around each of those boundaries changed its resistance by at most 2%. As a second code, SIESTA with TBtrans repeated 200 of our smaller ordered boundaries in PBEsol, on the same structures and by the same formula. Of those, 95 had a guest, and 183 were drawn at random. It gave no result on 2 more. Our DFT code's whole resistance differed from SIESTA's by a median 1.3%, and by at most 20%. In seven null tests, in which the guest was the host's own atom in a shaken supercell, the resistance came within 1.5% of the clean boundary's, and our margin for a real change is twice that. Without the refined run, what the guests add in the main method moved by a median 0.2% of the clean boundary's resistance, and by at most 3%, in 51 cells of 19 cases. A null test at copper's coherent twin was then 3.6% off, so without that run the margin is 7% at a boundary that reflects under a tenth.", "lab_check": "We found no usable measurement of what a known amount of an impurity adds to a boundary's resistance. On elemental metals' clean boundaries this method missed its lab check, as in earlier studies, since real polycrystals resisted up to several times as much.", "the_dilute_site": {"about": "In r²SCAN, PBEsol and RPBE, on r²SCAN's structures, scaled to each method's lattice, at a fixed length and at 0 K. A negative energy favours the boundary over the guest's lowest site in the bulk. In 20 tests, twice the area moved such an energy by about 0.04 eV on average (3 to 6% of the mean size), and by 0.2 eV at most. The lab check above isn't of these energies.", "sort": "in place of Cu", "distance_from_the_boundary's_plane_A": 0.0, "segregation_energy_eV": {"r²SCAN": -0.08, "PBEsol": -0.09, "RPBE": -0.07}}, "by_coverage": [{"guests_per_nm2": 1.18, "guests'_spacing_along_their_rows_and_between_those_A": [9.8, 8.7], "doubts": ["Some of these results are doubtful; see the notes after them."], "results": {"r²SCAN": {"specific_resistance_fOhm_m2": 0.0659, "conductance_per_fOhm_m2": 1.055, "perfect_crystal's_ballistic_conductance_per_fOhm_m2": 1.13, "percent_of_channels_reflected": 6.96, "program's_estimate_of_the_k_sum's_error_in_the_conductance_percent": 0.5}, "PBEsol": {"specific_resistance_fOhm_m2": 0.0657, "conductance_per_fOhm_m2": 1.058, "perfect_crystal's_ballistic_conductance_per_fOhm_m2": 1.14, "percent_of_channels_reflected": 6.95, "program's_estimate_of_the_k_sum's_error_in_the_conductance_percent": 0.5}, "LAK": {"specific_resistance_fOhm_m2": 0.0683, "conductance_per_fOhm_m2": 1.051, "perfect_crystal's_ballistic_conductance_per_fOhm_m2": 1.13, "percent_of_channels_reflected": 7.18, "program's_estimate_of_the_k_sum's_error_in_the_conductance_percent": 0.5}}, "clean_boundary's_specific_resistance_fOhm_m2": {"r²SCAN": 0.065, "PBEsol": 0.0651, "LAK": 0.067}, "added_resistance_fOhm_m2": {"r²SCAN": 0.0009, "PBEsol": 0.0006, "LAK": 0.0013}, "added_as_percent_of_the_clean": {"r²SCAN": 1, "PBEsol": 1, "LAK": 2}, "agreement": "The change is within our margin of 7% in every method.", "in_r²SCAN": {"guest's_neighbours_within_1.25_times_its_shortest_bonds_A": {"Cu": [2.54, 2.54, 2.58, 2.58, 2.59, 2.59, 2.59, 2.59, 2.61, 2.61, 2.61, 2.61]}, "widening_over_the_clean_boundary_A": 0.02, "grains'_slide_from_the_start_A": 0.0, "largest_change_in_a_distance_under_3.5_A_from_the_start_A": 0.01, "guest's_Bader_charge_e": 0.25}, "notes_on_the_results": {"doubts": ["In r²SCAN and PBEsol and LAK this cell or the clean one lacks the second, refined self-consistent run, so their difference is less sure."]}}, {"guests_per_nm2": 3.14, "guests'_spacing_along_their_rows_and_between_those_A": [5.7, 5.6], "doubts": ["Some of these results are doubtful; see the notes after them."], "results": {"r²SCAN": {"specific_resistance_fOhm_m2": 0.0781, "conductance_per_fOhm_m2": 1.042, "perfect_crystal's_ballistic_conductance_per_fOhm_m2": 1.13, "percent_of_channels_reflected": 8.14, "program's_estimate_of_the_k_sum's_error_in_the_conductance_percent": 0.3}, "PBEsol": {"specific_resistance_fOhm_m2": 0.0773, "conductance_per_fOhm_m2": 1.046, "perfect_crystal's_ballistic_conductance_per_fOhm_m2": 1.14, "percent_of_channels_reflected": 8.09, "program's_estimate_of_the_k_sum's_error_in_the_conductance_percent": 0.3}, "LAK": {"specific_resistance_fOhm_m2": 0.0808, "conductance_per_fOhm_m2": 1.037, "perfect_crystal's_ballistic_conductance_per_fOhm_m2": 1.13, "percent_of_channels_reflected": 8.38, "program's_estimate_of_the_k_sum's_error_in_the_conductance_percent": 0.4}}, "clean_boundary's_specific_resistance_fOhm_m2": {"r²SCAN": 0.065, "PBEsol": 0.0651, "LAK": 0.067}, "added_resistance_fOhm_m2": {"r²SCAN": 0.0131, "PBEsol": 0.0122, "LAK": 0.0138}, "added_as_percent_of_the_clean": {"r²SCAN": 20, "PBEsol": 19, "LAK": 21}, "agreement": "All 3 methods with a value have it raise the resistance, by 19% to 21%.", "in_r²SCAN": {"guest's_neighbours_within_1.25_times_its_shortest_bonds_A": {"Cu": [2.54, 2.54, 2.58, 2.58, 2.59, 2.59, 2.59, 2.59, 2.61, 2.61, 2.61, 2.61]}, "widening_over_the_clean_boundary_A": 0.05, "grains'_slide_from_the_start_A": 0.01, "largest_change_in_a_distance_under_3.5_A_from_the_start_A": 0.09, "guest's_Bader_charge_e": 0.25}, "notes_on_the_results": {"doubts": ["In r²SCAN and PBEsol and LAK this cell or the clean one lacks the second, refined self-consistent run, so their difference is less sure."]}}, {"guests_per_nm2": 4.72, "guests'_spacing_along_their_rows_and_between_those_A": [4.4, 4.8], "doubts": ["Some of these results are doubtful; see the notes after them."], "results": {"r²SCAN": {"specific_resistance_fOhm_m2": 0.0963, "conductance_per_fOhm_m2": 1.023, "perfect_crystal's_ballistic_conductance_per_fOhm_m2": 1.13, "percent_of_channels_reflected": 9.85, "program's_estimate_of_the_k_sum's_error_in_the_conductance_percent": 0.2}, "PBEsol": {"specific_resistance_fOhm_m2": 0.0949, "conductance_per_fOhm_m2": 1.026, "perfect_crystal's_ballistic_conductance_per_fOhm_m2": 1.14, "percent_of_channels_reflected": 9.74, "program's_estimate_of_the_k_sum's_error_in_the_conductance_percent": 0.2}, "LAK": {"specific_resistance_fOhm_m2": 0.1, "conductance_per_fOhm_m2": 1.017, "perfect_crystal's_ballistic_conductance_per_fOhm_m2": 1.13, "percent_of_channels_reflected": 10.2, "program's_estimate_of_the_k_sum's_error_in_the_conductance_percent": 0.2}}, "clean_boundary's_specific_resistance_fOhm_m2": {"r²SCAN": 0.065, "PBEsol": 0.0651, "LAK": 0.067}, "added_resistance_fOhm_m2": {"r²SCAN": 0.0313, "PBEsol": 0.0298, "LAK": 0.0331}, "added_as_percent_of_the_clean": {"r²SCAN": 48, "PBEsol": 46, "LAK": 49}, "agreement": "All 3 methods with a value have it raise the resistance, by 46% to 49%.", "in_r²SCAN": {"guest's_neighbours_within_1.25_times_its_shortest_bonds_A": {"Cu": [2.53, 2.53, 2.57, 2.57, 2.6, 2.6, 2.61, 2.61, 2.61, 2.61, 2.61, 2.61]}, "widening_over_the_clean_boundary_A": 0.08, "grains'_slide_from_the_start_A": 0.0, "largest_change_in_a_distance_under_3.5_A_from_the_start_A": 0.06, "guest's_Bader_charge_e": 0.25}, "notes_on_the_results": {"doubts": ["In r²SCAN and PBEsol and LAK this cell or the clean one lacks the second, refined self-consistent run, so their difference is less sure."]}}], "the_boundary": {"about": "In r²SCAN, for the clean boundary in the periodic bicrystal. A bond joins atoms within 3.05 Å. An atom is disturbed if its neighbours lie, as a root mean square, over a tenth of the shortest bond from their places in either grain.", "lattice_constants_A": [3.576, 3.576, 3.576], "energy_J_m2": 0.348, "excess_volume_A3_per_A2": 0.14, "repeat's_area_A2": 10.6, "the_boundary's_plane_is": "a mirror", "disturbed_atoms_per_nm2": 28.3, "net_bonds_missing_per_nm2": 9.4, "shortest_distances_A": {"bicrystal": {"Cu–Cu": 2.39}, "bulk": {"Cu–Cu": 2.53}}}, "structure_at_4.72_guests_per_nm2": {"guest's_place_among_the_atoms_between_counted_from_0": 17, "repeat_in_the_plane_A": [[5.0567, 0.0, 0.0], [-1.2642, 4.1928, 0.0]], "lower_crystal": {"fills_the_heights_below_A": 2.777, "vectors_A": [[-2.5284, 0.0, 0.0], [1.2642, -4.1928, 0.0], [1.2642, -1.9058, 1.0781]], "atoms_A": [["Cu", 1.905, 0.953, 5.472]]}, "atoms_between_A": [["Cu", 0.641, 0.571, 3.312], ["Cu", 3.169, 0.571, 3.313], ["Cu", 0.64, 2.857, 4.394], ["Cu", 3.169, 2.857, 4.393], ["Cu", 1.904, 0.95, 5.472], ["Cu", 4.433, 0.95, 5.471], ["Cu", -0.624, 3.236, 6.546], ["Cu", 1.904, 3.236, 6.547], ["Cu", 3.168, 1.335, 7.634], ["Cu", 0.64, 1.335, 7.638], ["Cu", 3.167, 3.618, 8.695], ["Cu", 0.641, 3.62, 8.695], ["Cu", 4.428, 1.71, 9.807], ["Cu", 1.908, 1.71, 9.811], ["Cu", -0.63, 3.979, 10.841], ["Cu", 1.909, 3.989, 10.847], ["Cu", 3.17, 2.063, 12.056], ["Zn", 0.642, 2.052, 12.056], ["Cu", 1.91, 3.989, 13.265], ["Cu", -0.629, 3.979, 13.27], ["Cu", 1.909, 1.709, 14.3], ["Cu", 4.429, 1.71, 14.305], ["Cu", 0.642, 3.62, 15.416], ["Cu", 3.168, 3.618, 15.416], ["Cu", 0.641, 1.335, 16.473], ["Cu", 3.169, 1.335, 16.477], ["Cu", 1.905, 3.236, 17.564], ["Cu", -0.623, 3.236, 17.565], ["Cu", 1.905, 0.95, 18.639], ["Cu", 4.434, 0.95, 18.64], ["Cu", 0.642, 2.856, 19.717], ["Cu", 3.17, 2.857, 19.718], ["Cu", 0.642, 0.571, 20.799], ["Cu", 3.17, 0.571, 20.798]], "upper_crystal": {"fills_the_heights_above_A": 21.334, "vectors_A": [[2.5284, 0.0, 0.0], [-1.2642, 4.1928, 0.0], [-1.2642, 1.9058, 1.0781]], "atoms_A": [["Cu", 1.906, 0.953, 18.639]]}}, "run_times": ["r²SCAN relaxation between two leads, in our DFT code (29 atoms): 22 s on 16 vCPUs (AMD EPYC).", "r²SCAN relaxation of a bicrystal and its third vector, in our DFT code (176 atoms): 129 s on 32 vCPUs (AMD EPYC).", "r²SCAN relaxation of a bicrystal and its third vector, in our DFT code (176 atoms): 11 s on one H200.", "r²SCAN relaxation between two leads, in our DFT code, 3 runs (58 to 232 atoms): 44 to 320 s each on 32 vCPUs (AMD EPYC).", "r²SCAN transmission in our DFT code (360 atoms): 867 s on one H100.", "PBEsol transmission in our DFT code (360 atoms): 1,016 s on one H100.", "LAK transmission in our DFT code (360 atoms): 1,235 s on one H100.", "r²SCAN transmission in our DFT code (45 atoms): 321 s on 16 vCPUs (AMD EPYC).", "PBEsol transmission in our DFT code (45 atoms): 476 s on 16 vCPUs (Intel Xeon).", "LAK transmission in our DFT code (45 atoms): 633 s on 16 vCPUs (AMD EPYC).", "r²SCAN relaxation of a bicrystal and its third vector, in our DFT code, 4 runs (44 to 66 atoms): 45 to 197 s each on 16 vCPUs (AMD EPYC, Intel Xeon).", "r²SCAN transmission in our DFT code, 2 runs (90 to 135 atoms): 1,027 to 1,859 s each on 32 vCPUs (AMD EPYC).", "PBEsol transmission in our DFT code, 2 runs (90 to 135 atoms): 1,306 to 2,332 s each on 32 vCPUs (AMD EPYC).", "LAK transmission in our DFT code, 2 runs (90 to 135 atoms): 2,442 to 3,128 s each on 32 vCPUs (AMD EPYC, Intel Xeon)."]}